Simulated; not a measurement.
{"material": "amorphous SiO₂/largely crystalline HfO₂ with an oxide layer of 50% Dy and 50% Sr", "family": "dipole layers between amorphous silica and largely crystalline hafnia", "design": {"dopant": "Dy", "codopant": "Sr", "share": 50}, "added_cations_1e14_per_cm2": {"Dy": 3.63, "Sr": 3.63}, "method": "Learned potentials made this structure. NEP89 quenched the two films, and PET-MAD relaxed them, and then, with every mass set to 25 u, melted the middle of the stack at 5000 K, held it at 3200 K for 4.5 ps, cooled it to 1400 K in 9 ps and then to 100 K, and relaxed it. r²SCAN in our DFT code at 500 eV (PAW, Γ point, dipole correction) then relaxed it for up to 12 steps, towards 0.12 eV/Å. Atoms tagged 0 stayed where the potentials put them, and those tagged 2 moved as one body. The undoped stacks' and crystalline oxides' values were calculated beforehand in our DFT code, with the same PAW files. A threshold shift is the vacuum step of a blank, which is the same stack with a layer of HfO₂, less this stack's. The learned potential is poor for open 4f shells, so it melted Y in place of Dy, and only the DFT relaxation tells the two apart. There Dy is trivalent, with its 4f electrons held in the core, so their levels are left out of the gap.", "check_against_measurements": "This method missed its check: for six elements, differences between mean shifts were 0.32 V off, where 0.25 was allowed and predicting no change gives 0.44. That supports a large change's direction, and not its size. The other quantities are unchecked. Measured with Dy alone, in other stacks: about −0.25 V from a 1 nm cap, of which an unknown share reached the interface (Van Elshocht et al., Journal of Vacuum Science and Technology B 27, 209, 2009). Measured with Sr alone, in other stacks: the most negative of five caps of unknown dose (Kirsch et al., Applied Physics Letters, 2008), whose shifts were 0.25 to 0.6 V in size (Sivasubramani et al., VLSI Symposium 2007).", "limits": "There is no silicon channel, gate metal or fixed charge, and the layer was put at the interface by hand. The potentials have no explicit long-range electrostatics. PET-MAD's energies favour large dipoles more than r²SCAN's do, so it probably exaggerates differences between layers. The slab's free faces can set its gap. The melt's height is fixed by an assumed volume for each oxide, which the added thickness mostly repeats.", "note": "This is one small glass. Its step scatters from glass to glass by 0.6 to 1.2 V, depending on the layer, so only the mean of many is a prediction. A state's shares are as our DFT code divides it among the atoms, and another division would give other shares.", "caution": "Some of these results are doubtful; see the notes after them.", "zero_of_the_shifts": "The blank only adds HfO₂ to HfO₂, which should shift nothing, yet its vacuum step lies 0.26 ± 0.05 V from that of the stack with no layer, for an unknown cause. So the zero of these shifts is unsure by about that much, and those from the blank were mostly more negative than the measured ones.", "threshold_shift_of_all_cells_V": {"mean": -0.905, "standard_error": 0.085, "cells": 127, "mean_from_the_stack_with_no_layer": -0.65}, "r2SCAN": {"vacuum_step_hafnia_less_silica_eV": -0.531, "slab_gap_eV": 3.652, "highest_filled_state_shares": {"O": 0.94, "Si": 0.03, "Hf": 0.02, "Sr": 0.01, "Dy": 0.0}, "lowest_empty_state_shares": {"O": 0.4, "Si": 0.0, "Hf": 0.6, "Sr": 0.0, "Dy": 0.0}, "threshold_shift_V": -0.385, "largest_force_left_eV_per_angstrom": 0.081, "dopants": {"Dy": {"effective_coordination_number": 4.58, "oxygen_bond_angstrom": 2.214, "share_of_its_oxygens_on_Si": 0.56, "share_of_its_oxygens_on_Hf": 0.5}, "Sr": {"effective_coordination_number": 5.46, "oxygen_bond_angstrom": 2.521, "share_of_its_oxygens_on_Si": 0.55, "share_of_its_oxygens_on_Hf": 0.5}}, "Si_O_Si_bridges": 42, "oxygens_on_one_Si": 12, "O_O_bonds": 0}, "structure_from_the_learned_potentials": {"cell_angstrom": [10.5, 10.5, 30.0], "elements": "O O O O O O O O O O Si O O Si O Si O Si Si Si O O Si O Si Si O O O O O O O O O Si Si Si Si O O O O Si Si Si Si O O O O O O Si O Si Si Si O Si Si O O O Si O O O O O O O O O Hf O O Hf O O O O Hf Hf O Hf Hf O O O O O O O Hf Hf Hf O O O Hf O O O O Hf O O O O O Hf Hf O O O O Hf O O O Hf Hf O O Hf Hf O O O Hf O Hf O O Hf Hf O Hf O Hf O O O Sr Dy Sr Sr O O Dy O O O O O O O Dy O Dy Sr", "tags": "111111010110011001101100110001111110100000001100101011010100010101000000212212122222111121121111122112211112221212222211212122112222211111212211111111111111111111", "positions_angstrom": [[4.117, 6.578, 13.39], [4.605, 9.482, 13.007], [1.562, 8.433, 11.89], [1.317, 0.565, 10.159], [9.809, 4.847, 11.397], [9.831, 9.984, 11.338], [4.453, 9.65, 7.131], [1.039, 10.24, 13.548], [8.537, 1.467, 6.683], [3.446, 4.128, 12.777], [4.422, 5.383, 12.405], [7.376, 3.233, 5.37], [0.946, 4.693, 7.372], [6.499, 3.454, 13.065], [5.805, 10.468, 10.908], [6.876, 3.673, 9.293], [5.668, 2.308, 6.895], [3.771, 2.537, 12.788], [1.411, 2.14, 10.696], [7.638, 4.477, 6.411], [7.492, 4.767, 10.258], [6.962, 2.113, 9.772], [7.037, 1.801, 6.155], [3.736, 7.984, 9.19], [9.665, 3.59, 12.442], [10.396, 10.283, 9.882], [4.227, 7.091, 6.784], [0.634, 2.072, 6.963], [2.06, 8.692, 7.265], [9.721, 8.291, 13.212], [5.965, 4.875, 12.438], [4.12, 5.824, 10.818], [7.235, 8.806, 12.74], [0.137, 2.472, 11.63], [8.16, 6.433, 13.801], [10.15, 5.696, 7.395], [8.351, 7.571, 12.701], [1.544, 3.213, 7.701], [5.978, 0.838, 9.542], [6.539, 0.26, 5.778], [0.088, 8.867, 9.097], [5.784, 6.479, 8.76], [7.687, 3.846, 7.909], [4.573, 2.698, 8.021], [5.848, 9.19, 12.023], [4.821, 6.978, 9.967], [0.469, 8.68, 7.515], [9.09, 5.178, 6.27], [5.546, 7.969, 10.988], [5.279, 3.87, 8.935], [3.344, 1.716, 14.083], [10.352, 9.984, 6.739], [2.843, 2.01, 11.478], [0.308, 9.282, 12.515], [9.738, 0.863, 8.87], [8.577, 2.626, 16.648], [5.798, 6.813, 7.153], [8.852, 5.655, 10.393], [4.536, 1.378, 8.977], [9.944, 0.983, 7.269], [3.575, 8.362, 7.601], [8.478, 7.058, 11.127], [6.461, 5.6, 6.324], [6.208, 3.49, 14.636], [6.073, 9.755, 6.994], [5.383, 2.362, 12.443], [9.519, 5.755, 8.889], [6.605, 8.215, 6.842], [3.15, 3.108, 7.36], [6.627, 10.364, 8.41], [1.504, 2.949, 9.289], [10.481, 7.232, 6.998], [4.689, 1.373, 22.813], [1.152, 10.47, 18.917], [1.187, 8.094, 24.202], [1.184, 9.348, 22.619], [6.479, 6.586, 16.913], [6.436, 5.51, 23.102], [4.499, 2.35, 19.219], [1.189, 6.623, 22.815], [6.435, 4.135, 24.572], [8.183, 9.35, 22.62], [9.937, 5.512, 23.102], [4.689, 2.843, 24.204], [7.98, 8.053, 19.033], [1.05, 4.125, 20.475], [10.192, 1.36, 19.203], [9.805, 7.077, 16.983], [8.186, 6.626, 22.812], [9.977, 0.082, 20.962], [1.558, 2.446, 19.548], [1.19, 4.097, 22.622], [8.3, 5.321, 18.935], [6.697, 2.736, 20.35], [1.016, 8.402, 16.59], [1.226, 9.104, 20.448], [2.911, 1.105, 18.853], [2.939, 1.695, 24.63], [2.936, 4.136, 24.581], [0.914, 5.288, 18.896], [8.179, 4.09, 20.529], [9.932, 1.696, 24.63], [2.939, 6.947, 24.63], [6.463, 5.328, 20.959], [8.612, 1.458, 15.577], [6.604, 6.553, 18.825], [2.774, 1.309, 16.933], [6.436, 9.387, 24.578], [8.187, 1.378, 22.804], [4.687, 6.625, 22.811], [2.879, 0.089, 20.958], [9.934, 0.26, 23.103], [4.953, 3.941, 20.381], [6.436, 6.944, 24.629], [9.937, 6.946, 24.628], [4.693, 9.349, 22.617], [4.684, 4.098, 22.621], [2.936, 0.261, 23.102], [2.843, 7.998, 20.701], [9.91, 5.346, 21.023], [1.186, 1.373, 22.819], [4.489, 9.204, 20.557], [4.688, 8.094, 24.202], [6.425, 10.246, 20.818], [2.937, 9.387, 24.571], [8.187, 2.844, 24.198], [6.246, 1.148, 18.754], [7.216, 2.674, 17.639], [8.187, 4.102, 22.616], [6.441, 1.693, 24.627], [8.186, 8.095, 24.203], [9.935, 4.138, 24.574], [6.439, 0.258, 23.102], [3.02, 4.799, 20.794], [9.935, 2.41, 17.556], [9.94, 6.685, 18.948], [8.326, 9.426, 20.444], [9.98, 8.059, 20.529], [1.187, 2.846, 24.207], [4.512, 10.316, 18.903], [2.938, 5.508, 23.107], [9.932, 9.388, 24.575], [8.28, 0.377, 18.946], [5.188, 4.933, 18.648], [8.078, 9.66, 16.365], [4.151, 0.359, 15.639], [0.657, 1.447, 15.19], [3.119, 6.434, 18.862], [2.882, 9.048, 15.838], [5.982, 0.408, 16.916], [9.779, 5.759, 15.069], [8.566, 4.197, 16.144], [8.061, 3.169, 12.585], [10.324, 3.913, 13.855], [1.204, 7.926, 18.582], [9.754, 2.843, 20.471], [1.155, 7.06, 15.058], [10.405, 9.895, 16.354], [6.394, 4.483, 16.471], [5.173, 7.652, 19.585], [2.705, 8.054, 13.842], [3.211, 9.942, 10.963]]}, "structure_after_r2SCAN": {"cell_angstrom": [10.5, 10.5, 30.0], "elements": "O O O O O O O O O O Si O O Si O Si O Si Si Si O O Si O Si Si O O O O O O O O O Si Si Si Si O O O O Si Si Si Si O O O O O O Si O Si Si Si O Si Si O O O Si O O O O O O O O O Hf O O Hf O O O O Hf Hf O Hf Hf O O O O O O O Hf Hf Hf O O O Hf O O O O Hf O O O O O Hf Hf O O O O Hf O O O Hf Hf O O Hf Hf O O O Hf O Hf O O Hf Hf O Hf O Hf O O O Sr Dy Sr Sr O O Dy O O O O O O O Dy O Dy Sr", "tags": "111111010110011001101100110001111110100000001100101011010100010101000000212212122222111121121111122112211112221212222211212122112222211111212211111111111111111111", "positions_angstrom": [[4.301, 6.5, 13.438], [4.724, 9.467, 13.031], [1.631, 8.299, 11.78], [1.357, 0.546, 10.112], [9.872, 4.833, 11.345], [9.9, 9.951, 11.334], [4.453, 9.65, 7.131], [1.261, 10.171, 13.364], [8.537, 1.467, 6.683], [3.549, 4.099, 12.724], [4.527, 5.356, 12.38], [7.376, 3.233, 5.37], [0.946, 4.693, 7.372], [6.588, 3.416, 12.934], [5.82, 10.453, 10.891], [6.876, 3.673, 9.293], [5.668, 2.308, 6.895], [3.895, 2.521, 12.64], [1.455, 2.115, 10.661], [7.638, 4.477, 6.411], [7.52, 4.762, 10.243], [6.972, 2.108, 9.75], [7.037, 1.801, 6.155], [3.736, 7.984, 9.19], [9.751, 3.579, 12.394], [10.42, 10.284, 9.869], [4.227, 7.091, 6.784], [0.634, 2.072, 6.963], [2.06, 8.692, 7.265], [9.812, 8.247, 13.178], [6.065, 4.851, 12.328], [4.135, 5.849, 10.832], [7.345, 8.848, 12.665], [0.198, 2.424, 11.617], [8.184, 6.418, 13.674], [10.15, 5.696, 7.395], [8.417, 7.578, 12.622], [1.544, 3.213, 7.701], [5.978, 0.838, 9.542], [6.539, 0.26, 5.778], [0.088, 8.867, 9.097], [5.784, 6.479, 8.76], [7.687, 3.846, 7.909], [4.573, 2.698, 8.021], [5.924, 9.189, 11.997], [4.826, 6.992, 9.962], [0.469, 8.68, 7.515], [9.09, 5.178, 6.27], [5.578, 7.964, 10.987], [5.279, 3.87, 8.935], [3.488, 1.623, 13.872], [10.352, 9.984, 6.739], [2.92, 2.022, 11.36], [0.427, 9.19, 12.43], [9.738, 0.863, 8.87], [8.707, 2.741, 16.252], [5.798, 6.813, 7.153], [8.88, 5.64, 10.379], [4.536, 1.378, 8.977], [9.944, 0.983, 7.269], [3.575, 8.362, 7.601], [8.54, 7.076, 11.056], [6.461, 5.6, 6.324], [6.221, 3.397, 14.482], [6.073, 9.755, 6.994], [5.485, 2.363, 12.224], [9.519, 5.755, 8.889], [6.605, 8.215, 6.842], [3.15, 3.108, 7.36], [6.627, 10.364, 8.41], [1.504, 2.949, 9.289], [10.481, 7.232, 6.998], [4.909, 1.604, 22.413], [1.358, 10.653, 18.531], [1.407, 8.325, 23.802], [1.404, 9.579, 22.219], [6.659, 6.784, 16.549], [6.656, 5.74, 22.702], [4.719, 2.518, 18.854], [1.409, 6.853, 22.415], [6.655, 4.366, 24.172], [8.403, 9.581, 22.22], [10.156, 5.742, 22.702], [4.908, 3.073, 23.804], [8.197, 8.197, 18.745], [1.269, 4.318, 20.064], [10.403, 1.55, 18.804], [9.933, 7.234, 16.711], [8.406, 6.856, 22.412], [10.198, 0.311, 20.571], [1.756, 2.652, 19.118], [1.41, 4.327, 22.222], [8.483, 5.476, 18.54], [6.909, 2.926, 19.974], [1.117, 8.514, 16.341], [1.43, 9.315, 20.086], [3.12, 1.29, 18.501], [3.158, 1.926, 24.23], [3.156, 4.366, 24.181], [1.108, 5.464, 18.494], [8.381, 4.266, 20.142], [10.152, 1.927, 24.23], [3.158, 7.177, 24.23], [6.671, 5.528, 20.558], [8.763, 1.588, 15.167], [6.808, 6.744, 18.452], [2.995, 1.423, 16.581], [6.656, 9.617, 24.178], [8.407, 1.609, 22.404], [4.907, 6.855, 22.411], [3.095, 0.301, 20.564], [10.154, 0.491, 22.703], [5.164, 4.126, 19.99], [6.655, 7.174, 24.229], [10.156, 7.177, 24.228], [4.912, 9.58, 22.217], [4.904, 4.328, 22.221], [3.156, 0.491, 22.702], [3.054, 8.205, 20.311], [10.119, 5.574, 20.605], [1.406, 1.604, 22.419], [4.701, 9.389, 20.162], [4.908, 8.325, 23.802], [6.626, 10.458, 20.406], [3.157, 9.618, 24.171], [8.406, 3.075, 23.798], [6.458, 1.286, 18.393], [7.37, 2.79, 17.268], [8.406, 4.333, 22.216], [6.661, 1.924, 24.227], [8.406, 8.325, 23.803], [10.155, 4.368, 24.174], [6.659, 0.488, 22.702], [3.237, 4.994, 20.374], [10.089, 2.549, 17.134], [10.11, 6.856, 18.706], [8.546, 9.638, 20.072], [10.18, 8.28, 20.242], [1.406, 3.076, 23.806], [4.69, 10.47, 18.494], [3.157, 5.738, 22.707], [10.151, 9.618, 24.175], [8.504, 0.553, 18.57], [5.391, 5.102, 18.254], [8.253, 9.782, 15.908], [4.361, 0.3, 15.419], [0.896, 1.552, 14.918], [3.323, 6.644, 18.441], [3.05, 9.028, 15.695], [6.236, 0.461, 16.579], [9.913, 5.87, 14.872], [8.644, 4.322, 15.802], [8.157, 3.15, 12.499], [10.472, 3.944, 13.762], [1.342, 8.091, 18.31], [9.972, 3.056, 20.054], [1.322, 7.077, 14.88], [10.568, 10.04, 16.043], [6.514, 4.646, 16.172], [5.37, 7.832, 19.2], [2.874, 8.003, 13.741], [3.234, 9.978, 11.034]]}, "notes_on_the_results": {"known_limit": "Where our DFT code holds a lanthanide's 4f shell in the core, it uses pslibrary's PAW files with an added f projector. That projector was set by agreement with VASP, so a repeat in VASP isn't wholly independent. "}, "run_times": ["melt and quench of 2 cells with the learned potential PET-MAD, 64 runs (162 atoms): 2,756 to 5,917 s each on 4 vCPUs (AMD EPYC, Intel Xeon).", "r²SCAN relaxation in our DFT code, 128 runs (162 atoms): 117 to 657 s each on 16 vCPUs (AMD EPYC, Intel Xeon).", "HSE06 single point in our DFT code, 3 runs (162 atoms): 577 to 1,061 s each on 16 vCPUs (AMD EPYC, Intel Xeon)."]}